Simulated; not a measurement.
{"material": "Mo3B2", "structure_type": "space group P4/mbm", "space_group": "P4/mbm (127)", "method": "Plane-wave PAW DFT, on a perfect, fully ordered crystal. r²SCAN, PBEsol and RPBE each relaxed it at 0 K within its space group, and searched its primitive cell for a lower electronic or magnetic state. Each keeps its own lattice. The main method is r²SCAN, whose lattice and moments any further method takes, with no such search. Spin–orbit coupling is left out unless it's named. The linearised Boltzmann equation was solved with harmonic phonons and their couplings from density-functional perturbation theory. It leaves out thermal expansion, anharmonicity, defects, and scattering by other electrons or by spins. A mean resistivity is that of the mean conductivity. A mean free path is the Fermi surface's ρλ over the resistivity, unless it's weighted by the current.", "lab_check": "This method missed its lab check. At room temperature the main method differed from the measured phonon-limited resistivities of 10 compounds by a factor of 1.6 on average (7 too low). Studies of one compound can differ by 70%. It differed from 16 less certain values, most of which include defects' resistance, by a factor of 1.9 on average (15 too low).", "conventional_cell_by_method": {"r²SCAN": {"a_A": 6.0109, "c_A": 3.1444}, "PBEsol": {"a_A": 5.9834, "c_A": 3.1263}, "RPBE": {"a_A": 6.0544, "c_A": 3.1676}}, "primitive_cell_in_r²SCAN": {"vectors_A": [[6.0109, 0.0, 0.0], [0.0, 6.0109, 0.0], [0.0, 0.0, 3.1444]], "fractional_sites": [["Mo", 0.0, 0.0, 0.0], ["Mo", 0.5, 0.5, 0.0], ["Mo", 0.1729, 0.6729, 0.5], ["Mo", 0.8271, 0.3271, 0.5], ["Mo", 0.3271, 0.1729, 0.5], ["Mo", 0.6729, 0.8271, 0.5], ["B", 0.3876, 0.8876, 0.0], ["B", 0.6124, 0.1124, 0.0], ["B", 0.1124, 0.3876, 0.0], ["B", 0.8876, 0.6124, 0.0]]}, "by_method": {"r²SCAN": {"resistivity_uohm_cm": {"295 K": {"along a": 18.9, "along c": 27.6, "mean": 21.1}, "373 K": {"along a": 25.1, "along c": 36.8, "mean": 28.0}, "673 K": {"along a": 48.0, "along c": 71.3, "mean": 53.9}}, "at_295_K": {"mean_free_path_nm": {"along a": 4.31, "along c": 3.79}, "current_weighted_mean_free_path_nm": {"along a": 4.79, "along c": 4.33}}, "on_the_0_K_Fermi_surface": {"electron_phonon_coupling": 0.679, "transport_coupling": {"along a": 0.675, "along c": 0.706}, "log_mean_phonon_meV": 26.5, "squared_plasma_energy_eV2": {"along a": 37.4, "along c": 26.4}}}, "PBEsol": {"resistivity_uohm_cm": {"295 K": {"along a": 17.5, "along c": 28.3, "mean": 20.1}, "373 K": {"along a": 23.2, "along c": 37.6, "mean": 26.6}, "673 K": {"along a": 45.0, "along c": 72.7, "mean": 51.5}}, "at_295_K": {"mean_free_path_nm": {"along a": 4.56, "along c": 3.92}, "current_weighted_mean_free_path_nm": {"along a": 5.07, "along c": 4.51}}, "on_the_0_K_Fermi_surface": {"electron_phonon_coupling": 0.617, "transport_coupling": {"along a": 0.616, "along c": 0.652}, "log_mean_phonon_meV": 26.7, "squared_plasma_energy_eV2": {"along a": 36.4, "along c": 23.8}}}, "RPBE": {"resistivity_uohm_cm": {"295 K": {"along a": 20.3, "along c": 31.5, "mean": 23.1}, "373 K": {"along a": 26.9, "along c": 41.8, "mean": 30.5}, "673 K": {"along a": 51.6, "along c": 80.4, "mean": 58.6}}, "at_295_K": {"mean_free_path_nm": {"along a": 4.06, "along c": 3.52}, "current_weighted_mean_free_path_nm": {"along a": 4.51, "along c": 4.03}}, "on_the_0_K_Fermi_surface": {"electron_phonon_coupling": 0.65, "transport_coupling": {"along a": 0.647, "along c": 0.683}, "log_mean_phonon_meV": 25.2, "squared_plasma_energy_eV2": {"along a": 33.8, "along c": 22.8}}}, "r²SCAN with spin–orbit coupling": {"resistivity_uohm_cm": {"295 K": {"along a": 19.2, "along c": 28.1, "mean": 21.5}, "373 K": {"along a": 25.5, "along c": 37.4, "mean": 28.6}, "673 K": {"along a": 49.3, "along c": 73.1, "mean": 55.3}}, "at_295_K": {"mean_free_path_nm": {"along a": 4.36, "along c": 3.78}, "current_weighted_mean_free_path_nm": {"along a": 4.87, "along c": 4.34}}, "on_the_0_K_Fermi_surface": {"electron_phonon_coupling": 0.67, "transport_coupling": {"along a": 0.667, "along c": 0.698}, "log_mean_phonon_meV": 26.5, "squared_plasma_energy_eV2": {"along a": 36.2, "along c": 25.8}}}}, "mean_resistivity_at_295_K": {"range_across_methods_as_percent_of_their_mean": 14.0, "over_copper's_in_the_same_functional": {"r²SCAN": 12.7, "PBEsol": 12.4, "RPBE": 12.4, "r²SCAN with spin–orbit coupling": 12.9}}, "convergence_in_r²SCAN_at_295_K": {"meshes": {"electrons": [9, 9, 20], "phonons": [3, 3, 4], "scattering": [12, 12, 20]}, "compared_with": {"electrons": [15, 15, 30], "phonons": [5, 5, 6], "scattering": [18, 18, 28]}, "largest_change_of_the_resistivity_along_an_axis_percent": -0.2}, "run_times": ["r²SCAN relaxation of the crystal, with a search for lower electronic states, in the DFT code (10 atoms): 102 s on 32 vCPUs (Intel Xeon).", "PBEsol relaxation of the crystal, with a search for lower electronic states, in the DFT code (10 atoms): 77 s on 32 vCPUs (AMD EPYC).", "RPBE relaxation of the crystal, with a search for lower electronic states, in the DFT code (10 atoms): 105 s on 32 vCPUs (Intel Xeon).", "r²SCAN phonons and phonon-limited resistivity, in the DFT code, 2 runs (10 atoms): 2,794 to 3,209 s each on 32 vCPUs (AMD EPYC 9755, Intel Xeon).", "PBEsol phonons and phonon-limited resistivity, in the DFT code (10 atoms): 1,619 s on 32 vCPUs (AMD EPYC 9755).", "RPBE phonons and phonon-limited resistivity, in the DFT code, 2 runs (10 atoms): 1,448 to 2,110 s each on 32 vCPUs (AMD EPYC 9755, Intel Xeon).", "r²SCAN with spin–orbit coupling phonons and phonon-limited resistivity, in the DFT code (10 atoms): 9,552 s on 32 vCPUs (AMD EPYC).", "PBEsol phonons and phonon-limited resistivity, in the DFT code (10 atoms): 78 s on one H100.", "r²SCAN with spin–orbit coupling phonons and phonon-limited resistivity, in the DFT code (10 atoms): 387 s on one H100.", "r²SCAN phonons and phonon-limited resistivity, in the DFT code (10 atoms): 454 s on one H100."]}